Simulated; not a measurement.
{"formula": "FeRh4Ge2", "space_group": "R-3m", "property": "surface energy and work function", "of": {"face": "(1 0 -1 1)", "termination": "Rh, with Ge at 0.45 Å, Rh at 0.88 Å and Fe at 1.32 Å beneath it as cut"}, "method": {"name": "r²SCAN on a slab", "program": "dft", "known_error": "In our r²SCAN tests on four faces of Fe and Ni, work functions were 0.25 to 1.0 eV too low, and Fe's mean surface energy matched measurement; other magnets' are untested."}, "notes": ["The slab was started in the crystal's magnetic order, and no other was tried at the face.", "The surface stress is rough: in our test on one face of a metal, it went from 0.8 to 1.9 N/m with the mesh and the thickness.", "The moments are sizes, for each element's outermost atoms, however deep those lie. Each is within a sphere whose radius is about 0.4 of its atom's shortest bond, so a change in that bond at the face changes the value by that alone.", "The cut breaks 21.0 Rh–Ge (2.50 to 2.58 Å), 17.5 Rh–Rh (2.91 to 2.96 Å), 7.0 Fe–Ge (2.99 Å) and 7.0 Fe–Rh (2.53 Å) bonds per nm², for the two new faces together.", "The slab is bare and stoichiometric. A learned potential (PET-OMat) chose its cut and starting positions, from which r²SCAN relaxed it. A reconstruction may have been missed, and no other thickness was tried.", "The remaining notes are on the crystal's structure and ground state.", "r²SCAN can give a metal moments that are too large, or that the real one lacks, and can choose the wrong order."], "structure": {"cell": {"a": 4.143, "c": 20.378}, "sites": [["Fe", "3a", 0, 0, 0], ["Rh", "6c", 0, 0, 0.1241], ["Rh", "6c", 0, 0, 0.3739], ["Ge", "6c", 0, 0, 0.2451]], "relaxed_in": "r²SCAN", "starting_structure": "a calculated one from the Alexandria database", "slab": {"atoms": 21, "thickness_A": 10.6, "surface_cell": {"a": 4.14, "b": 7.2, "gamma": 106.7}}}, "values": {"surface_energy_J_per_m2": 1.91, "work_function_eV": 4.39, "tensile_surface_stress_averaged_over_directions_N_per_m": 1.5, "outer_atoms_move_out_from_slab_middle_A": {"Rh": -0.11}, "moment_within_spheres_of_topmost_atoms_μB": {"Rh": 0.55, "Fe": 3.33}, "their_moment_within_spheres_in_the_crystal_μB": {"Rh": 0.41, "Fe": 3.33}}, "ground_state": {"method": "r²SCAN", "program": "dft", "energy_above_hull_meV_per_atom": 0, "magnetic_order": "ferromagnetic"}, "run_times": {"this_property": ["The learned potential PET-OMat, first guess at the structure, which DFT may not use (7 atoms): 16 s on 4 vCPUs (AMD EPYC).", "The learned potential PET-OMat, screening and relaxations of candidate slabs, 3 runs (at most 96 atoms): from 28 s (1 face) to 3.1 min (14 faces) on 16 vCPUs, summing to 4.5 min.", "r²SCAN relaxation in a fixed cell, 4 runs (spin-polarised, cell with vacuum): from 23 s (14 atoms, 81 k-points, 4 steps) to 3.4 min (56 atoms, 25 k-points, 4 steps) on 16 vCPUs, summing to 7.0 min.", "r²SCAN single point, 8 runs (spin-polarised): from 19 s (14 atoms, 196 k-points, cell with vacuum) to 7.4 min (56 atoms, 56 k-points, cell with vacuum) on 16 vCPUs, summing to 22 min.", "Together these used 9.0 vCPU-hours.", "These runs were for 4 cuts of its faces together."]}}